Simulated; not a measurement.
{"formula": "Y(NO3)3", "space_group": "P2_1/c", "property": "relaxed structure and formation energy", "method": {"name": "r²SCAN+rVV10", "program": "dft", "known_error": "On layered crystals in our tests, it missed measured formation enthalpies by 0.08 eV per atom and volumes by 1.9% on average. Its competing phases and elements may have used any of our builds. Put on one zero, their energies agreed within 0.13 meV per atom in nine of ten, but about one magnetic run in fifty ended in another state."}, "notes": ["A learned potential took the relaxation's first steps, and DFT finished it. No distortion of lower symmetry was looked for, except any that an order of spins or orbitals brings, so the crystal may be unstable against one.", "The hull is built from a list of measured and predicted phases of these elements, in the same method. Most of those were relaxed by a learned potential and then loosely by DFT, which in a few left the potential's cell as it was.", "In our tests the cohesive energies of 22 transition metals missed by 0.4 eV per atom on average, and a compound carries its elements' errors in proportion.", "A label such as N1 counts that element's sites, in the structure's order.", "The formation energy is relative to hcp Y (ferromagnetic in r²SCAN+rVV10, unlike the real metal; the moments lower that metal by about 40 meV per Y atom), N₂ molecules and O₂ molecules.", "Our list of phases has no other structure of this formula, so none was compared.", "The gap in r²SCAN+rVV10 is typically 20 to 30% too narrow, by our tests."], "values": {"formation_energy_eV_per_atom": -1.084, "energy_above_hull_meV_per_atom": 0, "cohesive_energy_eV_per_atom": 4.5, "band_gap_eV": 3.91, "gap_is_direct": true, "least_direct_gap_eV": 3.91, "density_g_per_cm3": 2.88, "volume_Å3_per_atom": 12.19, "magnetic_order": "none", "dimensions_of_bonding": 2, "is_polar": false, "nearest_neighbours_Å": {"N–O": 1.22, "Y–O": 2.32}, "neighbours": {"Y": "10 O at 2.32 to 2.67 Å", "N1, N2 and N3": "3 O at 1.22 to 1.30 Å", "O1, O2, O3, O4, O6, O7 and O8": "1 N at 1.24 to 1.26 Å and 1 Y at 2.32 to 2.46 Å", "O5": "1 N at 1.30 Å and 2 Y at 2.41 and 2.50 Å", "O9": "1 N at 1.22 Å and 1 Y at 2.67 Å"}, "shortest_distances_of_other_pairs_Å": {"Y–N": 2.8}, "lowest_mixture_of_other_formulas": [{"formula": "N2O4", "space_group": "Im-3", "share_of_atoms": 0.462, "formation_energy_eV_per_atom": -0.233, "structure_is_from": "the Materials Project"}, {"formula": "YO(NO3)", "space_group": "Pcca", "share_of_atoms": 0.462, "formation_energy_eV_per_atom": -1.897, "structure_is_from": "the Materials Project"}, {"formula": "O2", "space_group": "C2/m", "share_of_atoms": 0.077, "formation_energy_eV_per_atom": -0.068, "structure_is_from": "the Materials Project"}], "energy_above_that_mixture_meV_per_atom": -96}, "structure": {"cell": {"a": 10.876, "b": 6.098, "c": 9.567, "beta": 93.06}, "sites": [["Y", "4e", 0.2375, 0.178, 0.2105], ["N", "4e", 0.0075, 0.1123, 0.6715], ["N", "4e", 0.2894, 0.7288, 0.195], ["N", "4e", 0.3847, 0.2149, 0.9691], ["O", "4e", 0.0474, 0.2375, 0.5804], ["O", "4e", 0.0779, 0.07, 0.777], ["O", "4e", 0.0975, 0.5349, 0.8425], ["O", "4e", 0.2219, 0.6795, 0.6015], ["O", "4e", 0.2658, 0.2307, 0.9556], ["O", "4e", 0.3147, 0.5309, 0.1876], ["O", "4e", 0.3323, 0.6575, 0.7947], ["O", "4e", 0.4285, 0.1543, 0.085], ["O", "4e", 0.4445, 0.2385, 0.3687]], "relaxed_in": "r²SCAN+rVV10", "before_relaxation": {"source": "a calculated one from the Materials Project", "space_group": "P2_1/c", "cell": {"a": 11.268, "b": 6.229, "c": 9.884, "beta": 93}, "sites": [["Y", "4e", 0.2335, 0.1813, 0.2134], ["N", "4e", 0.0076, 0.1121, 0.6759], ["N", "4e", 0.2844, 0.7328, 0.1974], ["N", "4e", 0.3772, 0.2177, 0.973], ["O", "4e", 0.0489, 0.232, 0.5857], ["O", "4e", 0.0741, 0.0756, 0.7818], ["O", "4e", 0.0949, 0.5348, 0.8399], ["O", "4e", 0.2175, 0.6773, 0.6064], ["O", "4e", 0.2613, 0.2341, 0.9576], ["O", "4e", 0.3065, 0.5354, 0.1935], ["O", "4e", 0.3298, 0.6512, 0.7919], ["O", "4e", 0.4184, 0.1633, 0.0888], ["O", "4e", 0.4375, 0.2428, 0.375]]}}, "notes_on_the_results": {"notes": ["Through its 10 O, Y shares edges with 4 N, and corners with 2 Y and 2 N. Through their 3 O, N1 and N2 each share an edge with 1 Y, and a corner with 1 Y. Through its 3 O, N3 shares edges with 2 Y.", "The strongest bonds, judged by their lengths, form layers, and the shortest contact between those is O–O at 2.91 Å.", "The relaxed crystal is itself among the listed phases, one from the Materials Project, and the Materials Project or the COD lists a sample in its space group.", "No moments survive from a start with parallel spins.", "The band gap is direct, at Γ."]}, "run_times": {"relaxation_and_ground_state": ["The learned potential PET-MAD, first guess at the structure, which DFT may not use (52 atoms): 26 s on 4 vCPUs (AMD EPYC).", "r²SCAN+rVV10 single point (52 atoms, 18 k-points, spin-polarised): 13 s on 16 vCPUs (AMD EPYC).", "r²SCAN+rVV10 relaxation, 2 runs (52 atoms): 18 s (18 k-points, 8 steps) and 25 s (72 k-points, 2 steps) on 16 vCPUs (AMD EPYC).", "r²SCAN+rVV10 single point with band energies, 2 runs (52 atoms, 18 k-points): 9 s (bands at 5 k-points) and 26 s (bands at 66 k-points) on 16 vCPUs (AMD EPYC).", "Together these used 26 vCPU-minutes."]}}